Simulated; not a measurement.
{"formula": "Ba2NiTeO6", "space_group": "R-3m", "property": "surface energy and band edges", "of": {"face": "(1 1 -2 0)", "termination": "2 O, with Ba2NiTeO2 at 1.34 Å beneath it as cut"}, "method": {"name": "r²SCAN+U (U = 2.4 eV on Ni) on a slab", "program": "dft", "known_error": "Magnets with a gap are untested, and on ten faces of other crystals ionisation energies were on average 0.8 eV too low in r²SCAN and 0.4 eV off in HSE06, and up to 1.7 and 1.1 too low. No slab in those tests had a U."}, "notes": ["The slab was started in the crystal's magnetic order, and no other was tried at the face.", "The band edges are the crystal's own, and leave out the face's states in the gap.", "The moments are sizes, for each element's outermost atoms, however deep those lie. Each is within a sphere whose radius is about 0.4 of its atom's shortest bond, so a change in that bond at the face changes the value by that alone.", "The cut parts a slightly buckled plane of atoms, and a face that ends in the whole plane can have very different values.", "The cut breaks 29.1 Ba–O (2.85 to 3.10 Å) and 4.2 Ni–O (2.03 Å) bonds per nm², for the two new faces together.", "With a U, the d or f electrons at a face may have several states, and no other was sought.", "The slab is bare and stoichiometric. A learned potential (PET-OMat) chose its cut and starting positions, from which r²SCAN+U relaxed it, with its middle held. A reconstruction may have been missed.", "The values leave out spin–orbit coupling.", "The remaining notes are on the crystal's structure and ground state.", "In our tests on oxides of divalent Mn or Ni, the gap in r²SCAN with a U was mostly too narrow, by up to 1.8 eV.", "r²SCAN+U can choose the wrong magnetic order, or give one to a crystal that really has none."], "values": {"surface_energy_J_per_m2": 0.97, "ionisation_energy_eV": 6.41, "electron_affinity_eV": 3.09, "gap_at_face_eV": 2.77, "filled_surface_states_above_valence_top_eV": 0.41, "empty_surface_states_below_conduction_bottom_eV": 0.13, "tensile_surface_stress_averaged_over_directions_N_per_m": -0.1, "outer_atoms_move_out_from_slab_middle_A": {"O": {"least": -0.26, "greatest": -0.09}}, "moment_within_spheres_of_topmost_atoms_μB": {"Ni": 1.6}, "their_moment_within_spheres_in_the_crystal_μB": {"Ni": 1.68}}, "structure": {"cell": {"a": 5.815, "c": 28.67}, "sites": [["Ba", "6c", 0, 0, 0.126], ["Ba", "6c", 0, 0, 0.2841], ["Ni", "6c", 0, 0, 0.4062], ["Te", "3a", 0, 0, 0], ["Te", "3b", 0, 0, 0.5], ["O", "18h", 0.1524, 0.8476, 0.4591], ["O", "18h", 0.1557, 0.8443, 0.0391]], "relaxed_in": "r²SCAN+U (U = 2.4 eV on Ni)", "starting_structure": "a measured one from the Crystallography Open Database", "slab": {"atoms": 240, "thickness_A": 17.4, "surface_cell": {"a": 10.07, "b": 19.41, "gamma": 100.0}}}, "ground_state": {"method": "r²SCAN+U", "program": "dft", "energy_above_hull_meV_per_atom": 0, "magnetic_order": "antiferromagnetic"}, "notes_on_the_results": {"notes": ["A calculation of the band edges in HSE06 failed."]}, "run_times": {"this_property": ["The learned potential PET-OMat, first guess at the structure, which DFT may not use (40 atoms): 9 s on 4 vCPUs (Intel Xeon).", "The learned potential PET-OMat, screening and relaxations of candidate slabs, 8 runs: from 9 s (at most 96 atoms) to 21 min (at most 200 atoms, 8 faces) on 16 vCPUs, summing to 37 min.", "r²SCAN+U relaxation in a fixed cell, 7 runs (spin-polarised, cell with vacuum): from 4.9 min (120 atoms, 4 k-points, 7 steps) to 20 min (200 atoms, 4 k-points, 8 steps) on 16 vCPUs (AMD EPYC), summing to 58 min.", "r²SCAN+U relaxation in a fixed cell (200 atoms, 4 k-points, spin-polarised, cell with vacuum, 8 steps): 8.1 min on 32 vCPUs (AMD EPYC).", "r²SCAN+U single point, 21 runs (spin-polarised): from 25 s (40 atoms, 24 k-points) to 13 min (120 atoms, 8 k-points, cell with vacuum) on 16 vCPUs (AMD EPYC), summing to 82 min.", "r²SCAN+U single point, 4 runs (spin-polarised, cell with vacuum): from 6.1 min (240 atoms, 4 k-points) to 91 min (120 atoms, 50 k-points) on 32 vCPUs, summing to 2.5 h.", "r²SCAN+U single point with band energies, 4 runs (spin-polarised): from 17 s (40 atoms, 12 k-points, bands at 1 k-point) to 21 min (200 atoms, 4 k-points, bands at 14 k-points, cell with vacuum) on 16 vCPUs, summing to 60 min.", "r²SCAN+U single point with band energies (240 atoms, 4 k-points, bands at 10 k-points, spin-polarised, cell with vacuum): 11 min on 32 vCPUs (AMD EPYC).", "HSE06 single point with band energies (40 atoms, 12 k-points, bands at 2 k-points, spin-polarised): 64 s on 32 vCPUs (AMD EPYC).", "HSE06 single point, out of memory, 2 runs (spin-polarised, cell with vacuum): 30 s (160 atoms, 2 k-points) and 1.9 min (120 atoms, 4 k-points) on 16 vCPUs (AMD EPYC).", "HSE06 single point, 2 runs (120 atoms, 2 k-points, spin-polarised, cell with vacuum): 5.0 to 6.7 h each on 32 vCPUs (Intel Xeon).", "Together these used 525 vCPU-hours.", "These runs were for 7 cuts of its faces together."]}}